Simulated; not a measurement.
{"formula": "Pb2UTeO8", "space_group": "P2_1/c", "property": "spin–orbit splittings at the band edges", "method": {"name": "r²SCAN with spin–orbit coupling", "program": "dft", "known_error": "In our tests on 11 semiconductors with no atom heavier than tellurium, r²SCAN's split-off energies were typically 5% under the measured ones (in Carrier and Wei, arXiv:cond-mat/0403409), while its gaps are usually too narrow, and its spin splittings have had only one test against measurement (Sakano et al., arXiv:1205.3005)."}, "notes": ["The bands, and so the gap, were made self-consistent with spin–orbit coupling, with no atom moved.", "The crystal has an inversion, which with time reversal keeps every level twofold, so no band's spins are split.", "Coordinates of k are in the reciprocal axes of the conventional cell.", "The remaining notes are on the crystal's structure and ground state.", "Where empty 5f levels set the gap, that in r²SCAN can be far narrower than a hybrid functional's, and we haven't tested it against measurement.", "With spin–orbit coupling a gap in r²SCAN is usually too narrow, so it needn't be nearer the real one than the gap without."], "values": {"r²SCAN_gap_without_the_coupling_eV": 2.04, "r²SCAN_gap_with_the_coupling_eV": 1.88, "valence_top_at": "Γ", "conduction_bottom_at": "zone-boundary point k = (0.5, 0, 0)", "valence_spin_splitting_meV": 0, "valence_spin_splitting_coefficient_α_eV_Å": 0, "conduction_spin_splitting_meV": 0, "conduction_spin_splitting_coefficient_α_eV_Å": 0}, "structure": {"cell": {"a": 5.769, "b": 7.809, "c": 7.965, "beta": 90.81}, "sites": [["Pb", "4e", 0.4951, 0.1657, 0.6856], ["U", "2a", 0, 0, 0], ["Te", "2c", 0, 0, 0.5], ["O", "4e", 0.1097, 0.0274, 0.7317], ["O", "4e", 0.1296, 0.7304, 0.9961], ["O", "4e", 0.2949, 0.0662, 0.0659], ["O", "4e", 0.297, 0.0826, 0.4344]], "relaxed_in": "r²SCAN", "starting_structure": "a measured one from the Crystallography Open Database"}, "ground_state": {"method": "r²SCAN", "program": "dft", "energy_above_hull_meV_per_atom": 0, "magnetic_order": "none"}, "notes_on_the_results": {"notes": ["Without the coupling, neither edge is a threefold level that lies clear of the other bands, so no split-off energy is given."]}, "run_times": {"this_property": ["r²SCAN+SOC single point with band energies (24 atoms, 24 k-points, with a search for the band edges over many further k-points): 9.9 min on 16 vCPUs (AMD EPYC)."]}}